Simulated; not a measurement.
{"formula": "Tl2Ag2UTe4", "space_group": "C2/m", "property": "electric field gradients and quadrupole couplings", "method": {"name": "r²SCAN+rVV10", "program": "dft", "known_error": "In our tests on 74 crystals, none a known magnet or with a U, 83 quadrupole couplings lay typically 10% from the measured ones, but small ones can be far off, and in four salts with nearly degenerate d orbitals Fe's Mössbauer splittings were mostly 1.6 to 3 times too large."}, "notes": ["The gradients are for atoms at rest. Vzz is the tensor's principal value of largest size. A site's number counts its element's sites in the structure's order.", "Spin–orbit coupling is left out, which can move the gradients at and beside Tl, U and Te. In our tests it moved some heavy elements' by next to nothing, and Bi's in Bi₂Se₃ by over half.", "We haven't compared a gradient at Tl with measurement, so the known error doesn't cover it.", "The gradients are those of the magnetic state, whose order, uneven filling of the orbitals or slight distortion can give a site a gradient or an asymmetry that the structure's symmetry forbids. Where it makes a site's atoms differ, the largest is given.", "The remaining notes are on the crystal's structure and ground state.", "A partly filled 5f shell has several states in r²SCAN, and a calculation can end in one that is up to 0.1 eV per atom above the lowest, with another gap and another ranking of the magnetic orders.", "The ground state's moments on uranium are the spins alone, without the orbital moments that spin–orbit coupling brings. The real moments on uranium, and their order, may be quite different, or they may vanish.", "With moments on an open 5f shell, the gap in r²SCAN+rVV10 was typically one to two thirds of HSE06's in our tests, both without spin–orbit coupling, which may narrow them.", "With spin–orbit coupling a gap in r²SCAN+rVV10 is usually too narrow, so it needn't be nearer the real one than the gap without.", "r²SCAN+rVV10 can choose the wrong magnetic order, or give one to a crystal that really has none."], "caution": "Some of these results are doubtful; see the notes after them.", "values": {"sites": {"Tl": {"Vzz_1e21_V_per_m2": 4.06, "asymmetry": 0.57}, "Ag": {"Vzz_1e21_V_per_m2": -0.93, "asymmetry": 0.62, "Vzz_axis": "at 88° to its shortest bond (to Te)"}, "U": {"Vzz_1e21_V_per_m2": null}, "Te1": {"Vzz_1e21_V_per_m2": 13.8, "asymmetry": 0.83}, "Te2": {"Vzz_1e21_V_per_m2": 14.9, "asymmetry": 0.09}}}, "structure": {"cell": {"a": 15.917, "b": 4.456, "c": 8.374, "beta": 111.22}, "sites": [["Tl", "4i", 0.1314, 0, 0.5771], ["Ag", "4i", 0.3134, 0, 0.0064], ["U", "2a", 0, 0, 0], ["Te", "4i", 0.2023, 0, 0.2155], ["Te", "4i", 0.4891, 0, 0.2475]], "relaxed_in": "r²SCAN+rVV10", "starting_structure": "a calculated one from the Alexandria database"}, "ground_state": {"method": "r²SCAN+rVV10", "program": "dft", "energy_above_hull_meV_per_atom": 0, "magnetic_order": "antiferromagnetic"}, "notes_on_the_results": {"notes": ["In 10²¹ V/m², Vzz comes out as +11.0 (asymmetry 0.47) at U. That isn't given as a value, since the f shell may be partly filled, and this calculation can't be relied on for which of its orbitals are filled.", "By Löwdin's projections, Ag's d orbitals hold 9.86 electrons, and dxy + dx²−y² − (dxz + dyz)/2 − dz² is −0.01, with z along the axis of Vzz. These counts move charge from anions to cations, so they compare only between sites with like neighbours, and to about 0.03 electron. A positive imbalance makes Vzz more positive, but uneven p orbitals, which aren't counted, often outweigh it.", "Where the asymmetry is near 1, Vzz's sign and axis say little.", "The remaining notes are on the crystal's structure and ground state.", "The ground state's band edges weren't searched for again with spin–orbit coupling, so its gap with that may be too wide."]}, "run_times": {"this_property": ["r²SCAN+rVV10 single point with electric field gradients, with its SCF unconverged (18 atoms, 200 k-points, spin-polarised): 33 min on 16 vCPUs (Intel Xeon).", "r²SCAN+rVV10 single point with electric field gradients (18 atoms, 200 k-points, spin-polarised): 44 min on 32 vCPUs (Intel Xeon).", "r²SCAN+rVV10 single point, with its SCF unconverged (18 atoms, 200 k-points, spin-polarised): 21 min on 16 vCPUs (Intel Xeon).", "r²SCAN+rVV10 single point (18 atoms, 200 k-points, spin-polarised): 21 min on 32 vCPUs (AMD EPYC).", "Together these used 49 vCPU-hours."]}}